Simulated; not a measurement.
{"formula": "SrMn3(PO4)3", "space_group": "Imma", "property": "surface energy and band edges", "of": {"face": "(0 1 1)", "termination": "half a plane of MnO4, with 2 Mn at 0.65 Å beneath it as cut"}, "method": {"name": "r²SCAN+U (U = 1.7 eV on Mn) on a slab", "program": "dft", "known_error": "Magnets with a gap are untested, and on ten faces of other crystals ionisation energies were on average 0.8 eV too low in r²SCAN and 0.4 eV off in HSE06, and up to 1.7 and 1.1 too low. No slab in those tests had a U."}, "notes": ["The slab was started in the crystal's magnetic order, and no other was tried at the face.", "The band edges are the crystal's own, and leave out the face's states in the gap.", "The moments are sizes, for each element's outermost atoms, however deep those lie. Each is within a sphere whose radius is about 0.4 of its atom's shortest bond, so a change in that bond at the face changes the value by that alone.", "The cut leaves half of one plane on each side, and a face that ends in a whole plane can have very different values.", "The cut breaks 13.9 Mn–O (1.94 to 2.25 Å) and 5.0 Sr–O (2.72 Å) bonds per nm², for the two new faces together.", "The slab is bare and stoichiometric. A learned potential (PET-OMat) chose its cut and starting positions, from which r²SCAN+U relaxed it, with its middle held. A reconstruction may have been missed.", "The remaining notes are on the crystal's structure and ground state.", "In our tests on oxides of divalent Mn or Ni, the gap in r²SCAN with a U was mostly too narrow, by up to 1.8 eV.", "r²SCAN+U can choose the wrong magnetic order, or give one to a crystal that really has none."], "caution": "Some of these results are doubtful; see the notes after them.", "values": {"surface_energy_J_per_m2": 1.03, "ionisation_energy_eV": 5.98, "electron_affinity_eV": 5.42, "gap_at_face_eV": 0.22, "filled_surface_states_above_valence_top_eV": 0.18, "empty_surface_states_below_conduction_bottom_eV": 0.15, "tensile_surface_stress_averaged_over_directions_N_per_m": -0.2, "outer_atoms_move_out_from_slab_middle_A": {"O": {"least": -0.18, "greatest": 0.15}, "Mn": -0.4}, "moment_within_spheres_of_topmost_atoms_μB": {"Mn": 3.95}, "their_moment_within_spheres_in_the_crystal_μB": {"Mn": 3.49}}, "structure": {"cell": {"a": 10.303, "b": 13.914, "c": 6.633}, "sites": [["Sr", "4e", 0, 0.25, 0.3948], ["Mn", "4a", 0, 0, 0], ["Mn", "8g", 0.25, 0.6323, 0.25], ["P", "4e", 0, 0.25, 0.9087], ["P", "8g", 0.25, 0.0734, 0.25], ["O", "8h", 0, 0.1604, 0.0411], ["O", "8i", 0.1173, 0.25, 0.7614], ["O", "16j", 0.1387, -0.0006, 0.1983], ["O", "16j", 0.2053, 0.1338, 0.4279]], "relaxed_in": "r²SCAN+U (U = 1.7 eV on Mn)", "starting_structure": "a measured one from the Crystallography Open Database", "slab": {"atoms": 228, "thickness_A": 18.0, "surface_cell": {"a": 10.3, "b": 15.41, "gamma": 90.0}}}, "ground_state": {"method": "r²SCAN+U", "program": "dft", "energy_above_hull_meV_per_atom": 0, "magnetic_order": "antiferromagnetic"}, "notes_on_the_results": {"notes": ["A calculation of the band edges in HSE06 failed.", "In the slab's middle, the orbitals that have a U started from the crystal's own filling. Near its faces they went on from a thinner slab's, which had started from that too. The free atoms were slightly shaken. Some or all of the outer Mn ions ended in another filling than the crystal's. The outer ions' other fillings weren't searched, and one may lie lower.", "Another cut of this face, which the learned potential puts about as low or lower, wasn't calculated to the end or failed a check."]}, "run_times": {"this_property": ["The learned potential PET-OMat, first guess at the structure, which DFT may not use (76 atoms): 14 s on 4 vCPUs (AMD EPYC).", "The learned potential PET-OMat, screening and relaxations of candidate slabs, 6 runs: from 10 s (at most 96 atoms) to 12 min (at most 200 atoms, 5 faces) on 16 vCPUs, summing to 30 min.", "r²SCAN+U relaxation in a fixed cell, 7 runs (spin-polarised): from 2.5 min (76 atoms, 12 k-points, cell with vacuum, 7 steps) to 50 min (152 atoms, 6 k-points, cell with vacuum, 23 steps) on 16 vCPUs, summing to 1.8 h.", "r²SCAN+U relaxation in a fixed cell, 3 runs (228 atoms, spin-polarised, cell with vacuum): from 14 min (6 k-points, 8 steps) to 2.1 h (18 k-points, 26 steps) on 32 vCPUs, summing to 2.6 h.", "r²SCAN+U single point, 14 runs (spin-polarised): from 30 s (76 atoms, 45 k-points) to 31 min (228 atoms, 6 k-points, cell with vacuum) on 16 vCPUs, summing to 1.9 h.", "r²SCAN+U single point, 3 runs (228 atoms, spin-polarised, cell with vacuum): from 34 min (36 k-points) to 46 min (24 k-points) on 32 vCPUs, summing to 2.0 h.", "r²SCAN+U single point with band energies, 4 runs (spin-polarised): from 30 s (76 atoms, 8 k-points, bands at 1 k-point) to 36 min (228 atoms, 6 k-points, bands at 14 k-points, cell with vacuum) on 16 vCPUs, summing to 46 min.", "r²SCAN+U single point with band energies (228 atoms, 36 k-points, bands at 17 k-points, spin-polarised, cell with vacuum): 50 min on 32 vCPUs (Intel Xeon).", "HSE06 single point with band energies (76 atoms, 4 k-points, bands at 3 k-points, spin-polarised): 1.8 min on 32 vCPUs (AMD EPYC).", "HSE06 single point (76 atoms, 6 k-points, spin-polarised, cell with vacuum): 2.6 h on 32 vCPUs (Intel Xeon).", "HSE06 single point, out of memory (152 atoms, 4 k-points, spin-polarised, cell with vacuum): 51 s on 16 vCPUs (Intel Xeon).", "Together these used 339 vCPU-hours.", "These runs were for 5 cuts of its faces together."]}}